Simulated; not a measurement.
{"formula": "TlHgGaF6", "space_group": "P312", "property": "doping limits", "method": {"name": "r²SCAN supercells of the charged native defects, at one k-point, corrected for their size, and set against HSE06's band edges", "program": "VASP 6.6.1, with our DFT code for the band edges and the permittivity, and pydefect 0.10.1 for the correction", "known_error": "Where two crystals' limits differed by 0.75 eV or more, the one with the lower value had reached the higher measured carrier density in 26 of 26 p-type pairs, mostly against three oxides, and 36 of 47 n-type ones, and in wide gaps the limits can be too hopeful by 0.7 eV or more."}, "notes": ["The limits are from vacancies of Tl, Hg, Ga and F; the vacancy of a whole GaF₆ ion; interstitial Tl, Hg, Ga and F; the antisites F on Hg, F on Ga, F on Tl, Hg on F, Hg on Tl, Ga on F, Ga on Hg, Ga on Tl, Tl on F, Tl on Hg and Hg on Ga. Net charges are in brackets, with any spin. With its electrons paired, each is taken at its usual charges, or, if it has none, at growing charges of both signs, up to one that is too great for it, and beyond 4 only as far as its ions' full charges lead. Unpaired electrons are tried where one of those states has a level for them. A listed state needn't be the defect's stable one anywhere in the gap, and at a high charge may include carriers that the host traps beside it. No molecular ion was calculated as an interstitial. The supercell has 54 atoms, and its images lie 9.9 Å apart. There, at one mean-value k-point, away from Γ, VASP relaxed 93 defect structures with PBEsol, and then, with r²SCAN, each defect's best at each charge that it held. A relaxation stops, often at its first step in the second functional, once it is predicted to gain under 4 meV more in the first or 8 meV in the second, and that gain is counted. One that runs out of steps may have up to 50 meV left. The size correction (after Kumagai and Oba) uses a static permittivity of 8.3 to 15.1 by axis.", "A limit is the Fermi level at which the first of these native defects costs nothing, and says nothing of whether a dopant dissolves or is shallow. The growth may be as rich in F as the element is at 0 K, and isn't limited by the hot gas.", "The remaining notes are on the crystal's structure and ground state.", "Without spin–orbit coupling, the gap in r²SCAN of a halide of Tl or Pb is typically about 10% too narrow."], "caution": "Some of these results are doubtful; see the notes after them.", "values": {"host_band_gap_eV": 3.89, "p_type_limit_above_valence_band_eV": null, "n_type_limit_below_conduction_band_eV": 1.91, "growth_for_these_limits": "the best for each doping", "are_only_lower_bounds": true}, "structure": {"cell": {"a": 5.726, "c": 5.65}, "sites": [["Tl", "1a", 0, 0, 0], ["Hg", "1d", "1/3", "2/3", 0.5], ["Ga", "1f", "2/3", "1/3", 0.5], ["F", "6l", 0.4016, 0.0525, 0.6914]], "relaxed_in": "r²SCAN", "starting_structure": "a calculated one from the Alexandria database"}, "ground_state": {"method": "r²SCAN", "program": "our DFT code", "energy_above_hull_meV_per_atom": 36, "magnetic_order": "none"}, "notes_on_the_results": {"notes": ["Aligned by the mean electrostatic potential, HSE06's valence-band top lies 0.43 eV below r²SCAN's, and its conduction-band bottom 0.48 eV above r²SCAN's, whose gap is 2.99 eV with the supercell's settings. These values leave out spin–orbit coupling, which narrows the ground state's gap by 0.03 eV. The chemical potentials are bounded by the crystal's competing phases, calculated in our DFT code with r²SCAN at 0 K. Any lower form of its own formula is ignored. These energies put the crystal 36 meV per atom above its competing phases of other formulas, so it is taken as level with them, which narrows the chemical potentials' range or fixes them.", "p-type limit: not settled, since the whole cell rearranged around Hg on Tl (+) and Tl on F (4+), which might pin first. The structures that did settle put it at 1.15 eV or more, counted from the valence-band top into the gap. With the Fermi level at that value, Ga on Hg (+) and Tl on Hg (+) cost nothing. This is with chemical potentials, counted from the elements at 0 K, of −2.23 eV for Tl, −0.88 eV for Hg, −5.67 eV for Ga and −1.98 eV for F, in equilibrium with solid HgF₂ from the Materials Project, solid TlGaF₄ (structure by analogy) and solid GaF₃ from the Materials Project. The limit depends on how stable solid TlGaF₄ really is, for which only a predicted structure was used.", "In that growth, with the Fermi level at the valence-band top, the formation energies, in the order in which the donors would pin it, are −1.15 eV for Ga on Hg (+), −1.15 eV for Tl on Hg (+), −0.93 eV for interstitial Tl (+), −1.71 eV for interstitial Hg (2+), −1.19 eV for Tl on F (2+), −0.54 eV for the F vacancy (+), −0.93 eV for interstitial Tl (2+, spin 1/2), −1.33 eV for interstitial Tl (3+), −1.24 eV for interstitial Ga (3+), −0.70 eV for Hg on F (2+, spin 1/2), −0.22 eV for Hg on F (+), 0.09 eV for interstitial Hg (+, spin 1/2), 0.51 eV for Ga on Tl (2+), 0.41 eV for interstitial F (+, spin 1), 0.91 eV for Tl on F (+, spin 1/2) and 3.49 eV for interstitial Ga (+). For the GaF₆ vacancy (3+), a lower form of interstitial F (+, spin 1), interstitial Ga (2+), F on Hg (+), F on Ga (2+), F on Tl (2+), F on Tl (4+), Hg on F (3+), Ga on F (2+), Ga on F (4+), Ga on F (3+), a lower form of Ga on Tl (2+) and Ga on Tl (+) there is only a rough estimate from PBEsol, by which each would pin the Fermi level later. Ga on Hg (+) has 6 F at 1.93 Å, where Hg had 6 F at 2.31 Å.", "n-type limit: 1.91 eV, counted from the conduction-band bottom into the gap. With the Fermi level there, interstitial F (−) costs nothing. This is with chemical potentials, counted from the elements at 0 K, of −1.81 eV for Tl, −0.59 eV for Hg, −5.51 eV for Ga and −2.13 eV for F, in equilibrium with solid HgF₂ from the Materials Project, solid TlGaF₄ (structure by analogy), solid HgF from the Materials Project and solid Tl₃F₅ from Alexandria.", "In that growth, with the Fermi level at the conduction-band bottom, the formation energies, in the order in which the acceptors would pin it, are −1.91 eV for interstitial F (−), −2.77 eV for F on Tl (2−), −4.02 eV for F on Hg (3−), −1.23 eV for Hg on Ga (−), −1.20 eV for Tl on Hg (−), −1.12 eV for the Tl vacancy (−), −2.12 eV for the Hg vacancy (2−), −2.87 eV for the Ga vacancy (3−), −1.88 eV for F on Hg (2−, spin 1/2), −0.05 eV for the F vacancy (−), 1.00 eV for the Hg vacancy (−, spin 1/2), 2.74 eV for Ga on Hg (−) and 3.47 eV for F on Hg (−). For the Ga vacancy (2−), a lower form of F on Hg (−), F on Ga (2−), F on Ga (4−), F on Tl (4−), Hg on F (−), Hg on F (3−), Ga on F (2−), Ga on F (4−), Tl on F (2−) and Tl on F (4−) there is only a rough estimate from PBEsol, by which each would pin the Fermi level later. Interstitial F (−) has 2 Hg at 2.29 Å.", "HSE06 often falls short in a gap this wide. DD-RSH-CAM, a hybrid whose exact exchange follows the crystal's screening in r²SCAN, puts the band edges 6.1 eV apart, by our DFT code and without spin–orbit coupling. With its edges in place of HSE06's, the same defects would give an n-type limit of 2.85 eV. That can't be trusted across so large a difference, but the limits from HSE06 are probably too hopeful.", "F on Hg (3+) and F on Ga (4+) are left out, since each doesn't hold that charge here, and takes electrons from the valence band or from distant atoms. Whether a defect holds a charge was tested only in PBEsol or r²SCAN, so a state that is left out might be held with the Fermi level between r²SCAN's band edge and HSE06's. One of the runs for each of F on Tl (2+) and F on Tl (4+) gave no usable energy, so a cheaper form may have been missed. A hole or an electron in a wide orbital that is made of a band's own states is taken to move with that band's edge from r²SCAN to HSE06. The formation energies above include that change, which is 0.43 eV for the Hg vacancy (−, spin 1/2)."]}, "run_times": {"this_property": ["Our DFT code, r²SCAN single point (9 atoms, 7×7×7 k-mesh): 8 s on 4 vCPUs (AMD EPYC).", "Our DFT code, HSE06 single point with band energies (9 atoms, 4×4×4 k-mesh, bands at 1 k-point): 15 s on 16 vCPUs (AMD EPYC).", "Our DFT code, r²SCAN single point with band energies (9 atoms, 5×5×5 k-mesh, bands at 4 k-points): 5 s on 4 vCPUs (AMD EPYC).", "Our DFT code, r²SCAN DFPT Γ-point phonons, permittivity and Born charges with their ground state (9 atoms, 4×4×4 k-mesh, further k-points of its own for the field's response): 11 s on 16 vCPUs (AMD EPYC).", "pydefect, finite-size charge corrections, 125 runs: 1 to 5 s each on 4 vCPUs, summing to 5.5 min.", "Our DFT code, r²SCAN DFPT permittivity and Born charges with their ground state (9 atoms, 4×4×4 k-mesh, further k-points of its own for the field's response): 39 s on 4 vCPUs (Intel Xeon).", "Our DFT code, RPA@r²SCAN dielectric matrix at one q-point with its ground state (9 atoms, 3 k-points, 669 empty bands, 150 eV screening cutoff): 12 s on 16 vCPUs (Intel Xeon).", "Our DFT code, DD-RSH-CAM single point (9 atoms, 4×4×4 k-mesh): 27 s on 16 vCPUs (Intel Xeon).", "Our DFT code, DD-RSH-CAM's screened stand-in single point with band energies (9 atoms, 4×4×4 k-mesh, bands at 1 k-point): 20 s on 16 vCPUs (AMD EPYC).", "Its runs, timed or not, include those on the perfect crystal, and any on an element, but not those behind its hull of competing phases."]}}